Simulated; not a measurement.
{"formula": "K3Hg2", "space_group": "Immm", "property": "relaxed structure and formation energy", "method": {"name": "r²SCAN", "program": "our DFT code", "known_error": "On alloys and other crystals with few anions or none in our tests, it missed measured formation enthalpies by 0.05 eV per atom and volumes by 1.5% on average. Its competing phases and elements may have used any of our builds. Put on one zero, their energies agreed within 0.13 meV per atom in nine of ten, but about one magnetic run in fifty ended in another state."}, "notes": ["A learned potential took the relaxation's first steps, and DFT finished it. No distortion of lower symmetry was looked for, except any that an order of spins or orbitals brings, so the crystal may be unstable against one.", "The values with spin–orbit coupling rest on a further run, with no atom moved. All the others leave it out. In our tests on six compounds, our DFT code and VASP differed by 0.01 eV per atom on average in the coupling's effect on the formation energy.", "The hull is built from a list of measured and predicted phases of these elements, in the same method. Most of those were relaxed by a learned potential and then loosely by DFT, which in a few left the potential's cell as it was.", "The states at the Fermi level are averaged over about 0.1 eV.", "A label such as K1 counts that element's sites, in the structure's order.", "The formation energy is relative to bcc K and solid Hg."], "values": {"formation_energy_eV_per_atom": -0.192, "energy_above_hull_meV_per_atom": 20, "cohesive_energy_eV_per_atom": 0.89, "band_gap_eV": 0.0, "states_at_fermi_level_per_eV_per_atom": 0.62, "unenhanced_sommerfeld_coefficient_mJ_per_K2_per_mol_of_atoms": 1.46, "density_g_per_cm3": 4.11, "volume_Å3_per_atom": 41.93, "magnetic_order": "none", "formation_energy_with_spin_orbit_eV_per_atom": -0.211, "band_gap_with_spin_orbit_eV": 0.0, "states_at_fermi_level_with_spin_orbit_per_eV_per_atom": 0.72, "dimensions_of_bonding": 3, "is_polar": false, "nearest_neighbours_Å": {"Hg–Hg": 2.89, "K–Hg": 3.57}, "neighbours": {"K1": "4 Hg at 3.57 Å and 8 K (4 at 4.04 and 4 at 4.35 Å)", "K2": "6 Hg (4 at 3.72 and 2 at 3.82 Å) and 5 K (2 at 4.04, 1 at 4.26 and 2 at 4.35 Å)", "Hg": "1 Hg at 2.89 Å and 8 K (2 at 3.57, 4 at 3.72 and 2 at 3.82 Å)"}, "lowest_mixture_of_other_formulas": [{"formula": "KHg", "space_group": "P-1", "share_of_atoms": 0.8, "formation_energy_eV_per_atom": -0.265, "structure_is_from": "the Materials Project"}, {"formula": "K", "share_of_atoms": 0.2}], "energy_above_that_mixture_meV_per_atom": 20}, "structure": {"cell": {"a": 5.379, "b": 7.58, "c": 10.286}, "sites": [["K", "2a", 0, 0, 0], ["K", "4j", 0.5, 0, 0.2928], ["Hg", "4h", 0, 0.1904, 0.5]], "relaxed_in": "r²SCAN", "before_relaxation": {"source": "a calculated one from the Alexandria database", "space_group": "Immm", "cell": {"a": 5.397, "b": 7.77, "c": 10.33}, "sites": [["K", "2a", 0, 0, 0], ["K", "4j", 0.5, 0, 0.2951], ["Hg", "4h", 0, 0.1922, 0.5]]}}, "notes_on_the_results": {"notes": ["Learned potentials relaxed some other structures of this formula and put them higher, and DFT didn't calculate them, so one may still be lower. The nearest is in space group P4_2/mnm, and is estimated to lie about 45 meV per atom higher.", "The relaxed crystal is itself among the listed phases, one from Alexandria.", "No lower state came from starting with parallel spins."]}, "run_times": {"relaxation_and_ground_state": ["The learned potential PET-MAD, first guess at the structure, which DFT may not use (5 atoms): 11 s on 4 vCPUs (AMD EPYC).", "Our DFT code, r²SCAN single point, 4 runs (5 atoms): from 4 s (160 k-points, light settings) to 7 s (160 k-points, spin-polarised, light settings) on 4 vCPUs (AMD EPYC), summing to 24 s.", "Our DFT code, r²SCAN relaxation (5 atoms, 192 k-points, 6 steps): 11 s on 4 vCPUs (AMD EPYC).", "Our DFT code, r²SCAN relaxation (5 atoms, 540 k-points, 5 steps): 9 s on 16 vCPUs (AMD EPYC).", "Our DFT code, r²SCAN single point with band energies (5 atoms, 240 k-points, bands at 188 k-points): 5 s on 16 vCPUs (AMD EPYC).", "Our DFT code, r²SCAN single point with density of states (5 atoms, 128 k-points, 1,024-point k-mesh for the density of states): 9 s on 4 vCPUs (AMD EPYC).", "Our DFT code, r²SCAN+SOC single point with density of states (5 atoms, 128 k-points, 1,024-point k-mesh for the density of states): 12 s on 16 vCPUs (AMD EPYC).", "Together these used 11 vCPU-minutes."]}}